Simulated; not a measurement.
{"subject": "Segregation of Ta in place of Si to the coincidence interface of Si-terminated CoSi2(111) with Ta-terminated WC-type TaN(0001)", "series": ["Guests in place of Si at the coincidence interface of Si-terminated CoSi2(111) with Ta-terminated WC-type TaN(0001), in which the guest changes", "Ta in place of Si at the interfaces of CoSi2 (fluorite), in which the other material or the faces that meet changes"], "method": "Plane-wave PAW r²SCAN, at a cutoff of 510 eV, with no spin–orbit coupling, zero-point energy or entropy. The periodic cell has 189 sites and one guest for every 0.86 nm² of the interface, 9.9 Å from its images. Its size is fixed, and its second interface, whose atoms are held, is 15.5 Å away across the CoSi2. The learned potential PET-MAD proposed forms at the interface from 78 starts. r²SCAN relaxed 7 of those forms, mostly the likeliest to be lowest. The perfect crystal, in a cell of 96 sites, was searched likewise. Throughout, the perfect crystal included, the guest replaces one Si atom. It may prefer another sort of site, which isn't compared here. A guest beside a vacancy wasn't tried, and a large one may lie lower there. Nor was it tried on the sites of the TaN or inside that, where it may lie lower. Relaxations ran to 0.015 eV/Å, looser than the program's default, on 4 k-points with a Gaussian smearing of 0.25 eV. Each energy is a single point on 24 k-points, at a smearing of 0.15 eV, with a search for lower electronic states, extrapolated to no smearing. In those the program solves a few k-points and interpolates to the rest, which isn't its default, and the search's trials take a coarser mesh. The other cells' meshes are about as dense. The other methods are such single points on r²SCAN's lowest structures, scaled to their own volume of CoSi2: PBEsol (480 eV, lengths × 0.9993) and RPBE (480 eV, lengths × 1.0144). Neighbours are an element's atoms up to 1.25 times as far as its nearest. A segregation energy is a form's energy less that of the guest's lowest form in the perfect crystal, so a negative one means that the interface binds it. Whether the guest would dissolve or precipitate isn't tested.", "known_errors": "In our tests on 6 cases at interfaces, twice the area moved the lowest segregation energy by 0.04 eV on average (8% of the mean size, and at most 0.11 eV), and the change in the work of separation by 0.07 eV on average (8% of the mean size, and at most 0.18 eV). Harder searches on other potentials found a form over 0.05 eV lower, in the bulk or at the interface, in none of 20 random cases, and on the faces in 4 of 20. None of those tests had a compound wire or SiO2. ", "lab_check": "Too few measurements could be compared to pass or fail our segregation energies at interfaces. Against the only one, a loosely measured enthalpy at Al's interface with Al₂O₃, r²SCAN bound the guest too weakly, by 57% of the measured size.", "clean_interface": {"method": "r²SCAN", "surface_cells_of_wire_and_partner": [7, 12], "angle_between_their_shortest_lattice_vectors_deg": 10.9, "wire_strain_percent": 0, "partner_principal_strains_percent": [-2.2, -2.2], "wire_thickness_A": 15.5, "partner_thickness_A": 11.0, "wire_atoms_in_a_full_layer": 21, "wire_atoms_added_at_the_interface": 0, "wires_outer_layers": [{"atoms": 21, "spacing_from_the_partners_first_layer_A": 2.78}], "pairs_across_the_interface": {"Co-N": {"shortest_A": 3.96}, "Co-Ta": {"shortest_A": 2.75, "within_3.55_A": {"pairs_per_nm2": 21.0, "mean_A": 3.06}}, "Si-N": {"shortest_A": 3.57}, "Si-Ta": {"shortest_A": 2.42, "within_3.37_A": {"pairs_per_nm2": 25.7, "mean_A": 2.79}}}, "a_layer_of_the_wire": "It has 3 planes, over which its values are means. The outermost plane is 2.15 Å from the partner's first layer.", "work_of_separation_J_m2": 3.88, "work_of_parting_one_layer_within_the_wire_J_m2": 2.96, "found_by": "learned potentials' searches over translations and the number of the wire's formula units, with the lowest forms relaxed in r²SCAN. The orientation and termination were chosen, and the interface was kept sharp."}, "in_the_perfect_crystal": [{"form": "in place of Si", "r²SCAN": {"site_without_the_guest": {"neighbours": "4 Co at a mean 2.30 Å and 6 Si at a mean 2.66 Å", "Voronoi_volume_A3": 13.5}, "guest_to_neighbours_A": {"Co": [2.36, 2.36, 2.36, 2.36], "Si": [2.71, 2.71, 2.71, 2.71, 2.71, 2.71]}, "guest_Voronoi_volume_A3": 14.4, "largest_move_of_the_host_A": 0.06, "guest_Bader_charge_e": 1.37, "guest_Hirshfeld_moment_muB": 0.0}, "PBEsol": {"guest_Hirshfeld_moment_muB": 0.0}, "RPBE": {"guest_Hirshfeld_moment_muB": 0.0}}], "at_the_interface": [{"form": "in place of Si, 2.4 Å from the plane", "such_places_per_nm2": 1.17, "r²SCAN": {"site_without_the_guest": {"neighbours": "4 Co at a mean 2.32 Å and 6 Si at a mean 2.68 Å", "Voronoi_volume_A3": 13.5}, "guest_off_that_site_A": 0.32, "guest_to_neighbours_A": {"Co": [2.36, 2.38, 2.39, 2.48], "Si": [2.67, 2.72, 2.72, 2.79, 2.81, 2.82]}, "guest_Voronoi_volume_A3": 14.7, "largest_move_of_the_host_A": 0.34, "guest_Bader_charge_e": 1.34, "guest_Hirshfeld_moment_muB": 0.0, "segregation_energy_eV": -0.54}, "PBEsol": {"guest_Hirshfeld_moment_muB": 0.0}, "RPBE": {"guest_Hirshfeld_moment_muB": 0.0}}, {"form": "off its site, 2.8 Å from the plane, with one Si site left empty 1.8 Å away", "such_places_per_nm2": 1.17, "r²SCAN": {"site_without_the_guest": {"neighbours": "3 Co at a mean 2.23 Å, 3 Si at a mean 2.59 Å and 3 Ta at a mean 2.76 Å", "Voronoi_volume_A3": 13.0}, "guest_off_that_site_A": 1.83, "guest_to_neighbours_A": {"Si": [2.49, 2.54, 2.56, 2.6, 2.63, 2.68, 2.79], "Co": [2.63, 2.67, 2.73, 2.74, 2.85, 2.95]}, "guest_Voronoi_volume_A3": 13.7, "largest_move_of_the_host_A": 1.54, "guest_Bader_charge_e": 1.23, "guest_Hirshfeld_moment_muB": 0.0, "segregation_energy_eV": -0.41}}, {"form": "in place of Si, 2.5 Å from the plane", "such_places_per_nm2": 1.17, "r²SCAN": {"site_without_the_guest": {"neighbours": "4 Co at a mean 2.34 Å and 6 Si at a mean 2.61 Å", "Voronoi_volume_A3": 13.1}, "guest_off_that_site_A": 0.5, "guest_to_neighbours_A": {"Co": [2.37, 2.38, 2.39, 2.47], "Si": [2.67, 2.7, 2.72, 2.78, 2.78, 2.85]}, "guest_Voronoi_volume_A3": 14.6, "largest_move_of_the_host_A": 0.86, "guest_Bader_charge_e": 1.34, "guest_Hirshfeld_moment_muB": 0.0, "segregation_energy_eV": -0.37}}, {"form": "in place of Si, 2.5 Å from the plane", "such_places_per_nm2": 1.17, "r²SCAN": {"site_without_the_guest": {"neighbours": "4 Co at a mean 2.36 Å and 6 Si at a mean 2.60 Å", "Voronoi_volume_A3": 13.1}, "guest_to_neighbours_A": {"Co": [2.32, 2.36, 2.46, 2.49], "Si": [2.52, 2.61, 2.62, 2.68, 2.71, 2.77]}, "guest_Voronoi_volume_A3": 14.1, "largest_move_of_the_host_A": 0.12, "guest_Bader_charge_e": 1.33, "guest_Hirshfeld_moment_muB": 0.0, "segregation_energy_eV": -0.1}}, {"form": "off its site, 2.8 Å from the plane, with one Si site (the tightest) left empty 1.8 Å away", "such_places_per_nm2": 1.17, "r²SCAN": {"site_without_the_guest": {"neighbours": "3 Co at a mean 2.20 Å, 3 Si at a mean 2.57 Å and 3 Ta at a mean 2.72 Å", "Voronoi_volume_A3": 12.6}, "guest_off_that_site_A": 1.8, "guest_to_neighbours_A": {"Si": [2.48, 2.53, 2.58, 2.61, 2.63, 2.69, 2.8], "Co": [2.59, 2.66, 2.71, 2.74, 2.83, 2.99]}, "guest_Voronoi_volume_A3": 13.6, "largest_move_of_the_host_A": 1.56, "guest_Bader_charge_e": 1.23, "guest_Hirshfeld_moment_muB": 0.0, "segregation_energy_eV": -0.01}}, {"form": "in place of Si, 1.0 Å from the plane (the roomiest site)", "such_places_per_nm2": 1.17, "r²SCAN": {"site_without_the_guest": {"neighbours": "3 Co at a mean 2.28 Å, 3 Si at a mean 2.64 Å and 3 Ta at a mean 2.70 Å", "Voronoi_volume_A3": 14.0}, "guest_to_neighbours_A": {"Co": [2.31, 2.35, 2.37], "Si": [2.67, 2.68, 2.73], "Ta": [2.68, 2.85, 2.89]}, "guest_Voronoi_volume_A3": 15.3, "largest_move_of_the_host_A": 0.23, "guest_Bader_charge_e": 0.76, "guest_Hirshfeld_moment_muB": 0.0, "segregation_energy_eV": 1.42}}], "lowest_form": {"segregation_energy_eV": {"r²SCAN": -0.54, "PBEsol": -0.57, "RPBE": -0.55}, "agreement": "The methods agree on the sign. In r²SCAN, PBEsol and RPBE the interface binds the guest. They span 0.03 eV, or 5% of the largest."}, "cohesion": {"method": "The cell is parted between its two materials by 13 Å of vacuum, with a dipole correction, and relaxed. The change in the work of separation is the guest's energy on the faces less that in its lowest form at the interface (Rice and Wang's measure), so a positive one strengthens it and a negative one embrittles it. This is ideal brittle parting, with no plasticity, and it matters only as far as the guest gathers there. r²SCAN relaxed 5 forms on the faces, all but one from the potential. The two materials stay joined at the cell's second interface.", "lab_check": "This sort missed its lab check, of the sign of a guest's effect on adhesion. With the guest in the lowest form that counted on either face, r²SCAN (in some cases r²SCAN+rVV10) had the right sign in 12 of 13 cases where it lowers a measured adhesion, and in 6 of 11 where it raises one (3 of 11 before we found values on oxides' faces unsound, and stopped counting them). With the guest kept on the wire's face those were 9 of 13 and 9 of 11. Most of the measurements are loose, and a bare face can be far more reactive than a real one.", "with_the_guest_on_the_face_of_the_wire": {"form": "in place of Si, 2.9 Å beneath the outermost plane of the face of CoSi2", "r²SCAN": {"site_without_the_guest": {"neighbours": "4 Co at a mean 2.31 Å and 6 Si at a mean 2.65 Å", "Voronoi_volume_A3": 13.4}, "guest_to_neighbours_A": {"Co": [2.36, 2.37, 2.37, 2.38], "Si": [2.69, 2.69, 2.69, 2.73, 2.73, 2.74]}, "guest_Voronoi_volume_A3": 14.5, "largest_move_of_the_host_A": 0.16, "guest_Bader_charge_e": 1.37, "guest_Hirshfeld_moment_muB": 0.0, "change_in_work_function_eV": 0.0, "segregation_energy_eV": -0.38}, "PBEsol": {"guest_Hirshfeld_moment_muB": 0.0}, "RPBE": {"guest_Hirshfeld_moment_muB": 0.0}, "change_in_work_of_separation_eV_per_guest": {"r²SCAN": 0.16, "PBEsol": 0.24, "RPBE": 0.25}, "at_this_coverage": {"r²SCAN": {"J_m2": 0.03, "percent_of_the_clean_work": 0.8}}, "agreement": "The methods agree on the sign. In r²SCAN, PBEsol and RPBE it raises the work of separation of the interface. They span 0.09 eV, or 36% of the largest."}, "with_the_guest_on_the_face_of_the_other_material": {"form": "2.0 Å beyond the outermost plane of the face of TaN, with one Si site left empty on the other face", "r²SCAN": {"site_without_the_guest": {"neighbours": "3 Co at a mean 2.27 Å and 3 Si at a mean 2.59 Å"}, "guest_to_neighbours_A": {"Ta": [2.67, 2.68, 2.68]}, "largest_move_of_the_host_A": 0.07, "guest_Bader_charge_e": -0.25, "guest_Hirshfeld_moment_muB": 1.51, "change_in_work_function_eV": -1.08, "segregation_energy_eV": 2.26}, "PBEsol": {"guest_Hirshfeld_moment_muB": 1.07}, "RPBE": {"guest_Hirshfeld_moment_muB": 1.31}, "change_in_work_of_separation_eV_per_guest": {"r²SCAN": 2.8, "PBEsol": 3.4, "RPBE": 2.74}, "at_this_coverage": {"r²SCAN": {"J_m2": 0.52, "percent_of_the_clean_work": 13.5}}, "agreement": "The methods agree on the sign. In r²SCAN, PBEsol and RPBE it raises the work of this parting, which isn't the easiest. They span 0.66 eV, or 19% of the largest."}, "notes_on_the_results": {"doubts": ["The clean CoSi2 parts more easily within itself, so this isn't where the joint would break, and its own atoms may also gain by staying on the other face."]}}, "structure": {"about": "The lowest form at the interface, relaxed in r²SCAN, in Å, from the guest outwards. The interface is normal to z.", "cell": [[9.396, 3.255, 0.0], [-7.517, 6.51, 0.0], [-0.164, 0.915, 26.537]], "atoms": "Ta 0.00 0.00 0.00; Co -0.15 2.23 0.77; Co 2.01 -0.98 0.81; Co -1.87 -1.26 0.79; Co -0.01 -0.04 -2.48; Si 0.14 -2.41 1.13; Si 2.07 1.41 1.06; Si -2.24 1.04 1.15; Si -0.05 2.14 -1.79; Si 1.87 -1.11 -1.77; Si -1.86 -1.15 -1.78; Ta -0.19 -1.36 3.29; Ta -1.06 1.30 3.29; Si -3.68 -0.08 -0.47; Si 1.74 3.28 -0.40; Si 3.73 0.03 -0.39; Ta 1.66 0.68 3.31; Si 1.84 -3.27 -0.37; Si -1.95 3.24 -0.37; Si -1.96 -3.28 -0.32; Si 1.84 1.01 -3.40; Si -1.85 1.05 -3.41; Si -0.05 -2.20 -3.39; Co -3.85 2.10 0.15; Co 3.76 2.31 0.13; Co -0.11 -4.44 0.54; Ta -2.98 -0.86 3.24; Si -0.18 4.39 1.04; Co 1.82 3.21 -2.64; Si -3.93 -2.03 1.07; Co 1.82 -3.28 -2.61; Co -1.87 3.25 -2.63; Co 3.73 -0.09 -2.65; Co -3.72 -0.09 -2.71; Si 3.77 -2.41 1.11; Co -1.92 -3.30 -2.58; Ta 2.58 -1.98 3.29; Ta 0.82 3.43 3.20; Si -0.04 -4.38 -1.86; Si 3.75 2.10 -2.06; Si -3.77 2.10 -2.05; N 0.12 0.21 4.78; Si -0.02 -0.08 -4.87; Ta -2.04 -3.56 3.03; Ta 0.75 -4.15 3.19; Ta -3.93 1.85 3.13; N -1.76 -1.96 4.67; N -2.68 0.76 4.68; N 1.05 -2.52 4.71; Si -0.02 4.32 -3.43; Ta 4.49 0.14 3.19; Si 3.73 -2.24 -3.43; N -0.77 2.93 4.69; Si -3.78 -2.26 -3.44; N 2.95 -0.36 4.74; Co 5.51 -1.01 0.68; N 2.03 2.36 4.70; Si -5.62 1.11 1.09; Si 5.59 -1.12 -1.80; Co 1.85 0.99 -5.69; Co -1.89 1.00 -5.69; Co -0.02 -2.24 -5.68; Si 1.85 3.18 -4.94; Si -1.90 3.18 -4.94; Si 3.74 -0.09 -4.95; Si -1.90 -3.33 -4.92; Si 1.85 -3.34 -4.94; Si -3.78 -0.08 -4.99; Ta -0.19 -1.43 6.15; Ta -1.12 1.30 6.15; Ta 1.71 0.75 6.16; Ta -5.80 -0.43 3.16; N -4.56 -1.45 4.66; Si -5.67 1.04 -3.43; Si -0.02 2.08 -6.46; Ta 5.50 -2.50 3.14; N -3.61 3.46 4.65; Si 1.85 -1.18 -6.48; Si -1.89 -1.17 -6.48; Ta -3.00 -0.88 6.12; Ta 2.64 -1.98 6.14; Ta 0.77 3.47 6.12; Co -0.02 4.26 -5.71; Co 3.73 -2.26 -5.71; Co -3.78 -2.26 -5.72; N -5.50 1.27 4.63; Ta -2.06 -3.59 6.08; N 5.78 -0.89 4.61; Ta -3.94 1.83 6.11; Ta -2.05 4.00 6.10; N 0.14 0.21 7.59; Ta 4.53 0.20 6.12; Si 3.73 2.08 -6.48; Si -3.78 2.07 -6.47; Si -0.02 -4.41 -6.48; N -1.75 -1.97 7.56; N 1.07 -2.52 7.58; N -2.69 0.75 7.58; Co -5.67 1.00 -5.71; N 2.97 -0.34 7.59; N -0.80 2.93 7.58; N 2.03 2.38 7.60; Si 1.88 0.95 -7.99; Si -1.89 0.96 -7.99; Si -0.02 -2.28 -7.99; Ta -5.81 -0.34 6.12; Si 5.61 -1.17 -6.47; N -4.57 -1.42 7.59; Co 0.02 2.03 -8.76; Si -0.01 4.24 -7.99; N -3.61 3.46 7.57; Co 1.86 -1.22 -8.80; Co -1.89 -1.20 -8.80; Si 3.73 -2.29 -8.00; Si -3.77 -2.26 -8.00; Ta -0.18 -1.42 9.02; Ta -1.11 1.30 9.02; Ta 1.71 0.76 9.05; Ta -6.76 2.37 6.11; N -5.50 1.29 7.58; Ta -3.00 -0.87 9.03; N 5.78 -0.88 7.56; Si -0.01 -0.12 -9.56; Ta 2.65 -1.96 9.02; N -8.33 1.83 4.63; Ta 0.77 3.47 9.04; Co -3.81 2.03 -8.77; Co 3.74 2.05 -8.80; Si -5.68 0.96 -7.99; Co -0.02 -4.45 -8.80; Ta -2.06 -3.59 9.00; Ta -3.94 1.84 9.04; Si -1.89 3.14 -9.36; Ta -2.05 4.01 9.04; Ta 4.53 0.21 9.04; Si 1.87 3.14 -9.56; Si 3.73 -0.12 -9.56; Si -3.78 -0.13 -9.56; Si 1.86 -3.39 -9.57; Si -1.90 -3.37 -9.57; N 0.16 0.21 10.44; Co 5.62 -1.16 -8.77; N -1.75 -1.94 10.43; N 1.06 -2.51 10.43; Ta -5.81 -0.33 9.08; N -2.67 0.78 10.46; N 2.97 -0.35 10.46; N -0.80 2.94 10.48; N 2.02 2.38 10.53; Si 0.01 2.02 -11.01; Si -1.91 -1.19 -11.04; Si 1.90 -1.24 -11.04; N -8.32 1.84 7.56; Ta -6.76 2.37 9.03; N -4.56 -1.40 10.52; N -3.61 3.46 10.48; Si -3.79 2.00 -11.02; Si 3.74 2.02 -11.05; Si -0.04 -4.52 -11.05; N -5.51 1.30 10.52; N 5.76 -0.87 10.47; Ta -1.04 1.31 11.89; Ta -0.18 -1.41 11.94; Co 0.00 -0.15 -12.04; Ta 1.71 0.72 11.94; Co -1.90 3.11 -11.55; Ta -2.96 -0.84 11.93; Ta 2.61 -2.03 11.88; Si -0.02 -2.31 -12.14; Si 5.61 -1.21 -11.02; Ta 0.78 3.52 11.97; Co 3.66 -0.14 -11.98; Co 1.92 3.18 -11.98; Co -3.74 -0.23 -11.99; Ta -2.10 -3.52 11.87; Si 1.83 1.07 -12.44; Co 1.85 -3.41 -12.06; Co -1.90 -3.39 -12.05; Si -1.94 1.10 -12.47; Ta -3.90 1.80 11.96; Ta 4.47 0.21 11.97; Ta -2.06 4.02 12.02; Ta 3.58 2.93 12.18; Si -3.87 -2.41 -12.45; Si 3.90 -2.36 -12.48; N -8.35 1.84 10.45; Si -5.53 0.90 -12.45; Ta -6.79 2.40 11.93; Si 7.39 -2.44 -12.48"}, "run_times": ["relaxations with the learned potential PET-MAD, which propose the guest's sites, 3 runs (96 to 189 atoms): 79 to 807 s each on 16 vCPUs (AMD EPYC).", "r²SCAN relaxation, 15 runs (96 to 189 atoms): 70 to 3,130 s each on 8 vCPUs (AMD EPYC, AMD EPYC 9755, Intel Xeon).", "r²SCAN single point, with a search for lower electronic states, in the DFT code, 2 runs (96 atoms): 477 to 797 s each on 8 vCPUs (AMD EPYC).", "PBEsol stresses of the perfect crystal, for its lattice, in the DFT code (3 atoms): 6 s on 16 vCPUs (AMD EPYC).", "PBEsol single point, with a search for lower electronic states, in the DFT code, 2 runs (96 atoms): 275 to 355 s each on 8 vCPUs (AMD EPYC, Intel Xeon).", "RPBE stresses of the perfect crystal, for its lattice, in the DFT code (3 atoms): 6 s on 16 vCPUs (AMD EPYC).", "RPBE single point, with a search for lower electronic states, in the DFT code, 2 runs (96 atoms): 225 to 256 s each on 8 vCPUs (AMD EPYC).", "r²SCAN single point, with a search for lower electronic states, in the DFT code, 2 runs (189 atoms): 69 to 684 s each on one H200.", "r²SCAN single point, with a search for lower electronic states, in the DFT code, 6 runs (189 atoms): 1,246 to 1,914 s each on 16 vCPUs (AMD EPYC, Intel Xeon, Intel Xeon 6975P-C).", "PBEsol single point, with a search for lower electronic states, in the DFT code (189 atoms): 679 s on 16 vCPUs (Intel Xeon).", "PBEsol single point, with a search for lower electronic states, in the DFT code, 2 runs (189 atoms): 41 to 43 s each on one H200.", "RPBE single point, with a search for lower electronic states, in the DFT code (189 atoms): 702 s on 16 vCPUs (AMD EPYC).", "RPBE single point, with a search for lower electronic states, in the DFT code, 2 runs (189 atoms): 30 to 46 s each on one H200.", "r²SCAN relaxation (189 atoms): 21 s on one H200.", "r²SCAN relaxation, 4 runs (189 atoms): 382 to 906 s each on 16 vCPUs (AMD EPYC, Intel Xeon).", "r²SCAN relaxation, 3 runs (189 atoms): 21 to 41 s each on one H100.", "r²SCAN single point, with a search for lower electronic states, in the DFT code, 4 runs (189 atoms): 118 to 713 s each on one H100.", "PBEsol single point, with a search for lower electronic states, in the DFT code, 3 runs (189 atoms): 43 to 49 s each on one H100.", "RPBE single point, with a search for lower electronic states, in the DFT code, 3 runs (189 atoms): 43 to 53 s each on one H100."]}